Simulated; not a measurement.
{"formula": "La4RuIn2", "space_group": "P2_1/m", "property": "relaxed structure and formation energy", "method": {"name": "r²SCAN", "program": "dft", "known_error": "On alloys and other crystals with few anions or none in our tests, it missed measured formation enthalpies by 0.05 eV per atom and volumes by 1.5% on average. Its competing phases and elements may have used any of our builds. Put on one zero, their energies agreed within 0.13 meV per atom in nine of ten, but about one magnetic run in fifty ended in another state."}, "notes": ["A learned potential took the relaxation's first steps, and DFT finished it. No distortion of lower symmetry was looked for, except any that an order of spins or orbitals brings, so the crystal may be unstable against one.", "The hull is built from a list of measured and predicted phases of these elements, in the same method. Most of those were relaxed by a learned potential and then loosely by DFT, which in a few left the potential's cell as it was.", "In our tests the cohesive energies of 22 transition metals missed by 0.4 eV per atom on average, and a compound carries its elements' errors in proportion.", "The states at the Fermi level are averaged over about 0.1 eV.", "A label such as La1 counts that element's sites, in the structure's order.", "The formation energy is relative to double hcp La, hcp Ru and tetragonal In.", "Our list of phases has no other structure of this formula, so none was compared."], "values": {"formation_energy_eV_per_atom": -0.471, "energy_above_hull_meV_per_atom": 76, "cohesive_energy_eV_per_atom": 4.3, "band_gap_eV": 0.0, "states_at_fermi_level_per_eV_per_atom": 0.71, "unenhanced_sommerfeld_coefficient_mJ_per_K2_per_mol_of_atoms": 1.68, "density_g_per_cm3": 6.81, "volume_Å3_per_atom": 30.86, "magnetic_order": "none", "dimensions_of_bonding": 3, "is_polar": false, "nearest_neighbours_Å": {"La–Ru": 2.47, "Ru–In": 2.81, "In–In": 3.08}, "neighbours": {"La1": "3 Ru (1 at 3.12 and 2 at 3.90 Å), 4 In (1 at 3.34, 1 at 3.39 and 2 at 3.86 Å) and 5 La (2 at 3.48, 1 at 3.68 and 2 at 3.87 Å)", "La2": "1 Ru at 2.47 Å, 4 In (1 at 3.33, 1 at 3.43 and 2 at 3.78 Å) and 3 La (2 at 3.59 and 1 at 3.68 Å)", "La3": "2 Ru at 2.88 and 3.23 Å, 5 La at 3.35 to 3.87 Å and 4 In at 3.37 to 3.45 Å", "Ru": "8 La (1 at 2.47, 5 at 2.88 to 3.23 and 2 at 3.90 Å) and 1 In at 2.81 Å", "In1": "1 In at 3.08 Å and 8 La at 3.34 to 3.78 Å", "In2": "1 Ru at 2.81 Å, 1 In at 3.08 Å and 8 La (6 at 3.33 to 3.41 and 2 at 3.86 Å)"}, "lowest_mixture_of_other_formulas": [{"formula": "La3RuIn", "space_group": "P6_3/mmc", "share_of_atoms": 0.714, "formation_energy_eV_per_atom": -0.502, "structure_is_from": "OQMD"}, {"formula": "LaIn", "space_group": "I4/mmm", "share_of_atoms": 0.286, "formation_energy_eV_per_atom": -0.66, "structure_is_from": "our own calculations"}], "energy_above_that_mixture_meV_per_atom": 76}, "structure": {"cell": {"a": 7.536, "b": 7.192, "c": 8.637, "beta": 112.62}, "sites": [["La", "2e", 0.1843, 0.25, 0.3347], ["La", "2e", 0.7934, 0.25, 0.9156], ["La", "4f", 0.368, 0.5173, 0.698], ["Ru", "2e", 0.5992, 0.25, 0.6103], ["In", "2e", 0.2736, 0.25, 0.985], ["In", "2e", 0.9764, 0.25, 0.6203]], "relaxed_in": "r²SCAN", "before_relaxation": {"source": "a calculated one from the Alexandria database", "space_group": "P2_1/m", "cell": {"a": 7.475, "b": 7.116, "c": 8.652, "beta": 111.08}, "sites": [["La", "2e", 0.175, 0.25, 0.3276], ["La", "2e", 0.7935, 0.25, 0.9251], ["La", "4f", 0.3697, 0.5166, 0.6927], ["Ru", "2e", 0.5988, 0.25, 0.6074], ["In", "2e", 0.2809, 0.25, 0.9865], ["In", "2e", 0.9789, 0.25, 0.6235]]}}, "notes_on_the_results": {"notes": ["No lower state came from starting with parallel spins. The relaxation ended with a net 0.10 μB in its cell of 14 atoms, which counts as only a trace, so the final run had no spin."]}, "run_times": {"relaxation_and_ground_state": ["The learned potential PET-MAD, first guess at the structure, which DFT may not use (14 atoms): 12 s on 4 vCPUs (AMD EPYC).", "r²SCAN single point, 2 runs (14 atoms): 35 s (72 k-points, light settings) and 1.7 min (24 k-points, spin-polarised) on 4 vCPUs (Intel Xeon).", "r²SCAN single point, 3 runs (14 atoms): from 30 s (72 k-points, spin-polarised, light settings) to 47 s (252 k-points) on 16 vCPUs (Intel Xeon), summing to 1.8 min.", "r²SCAN relaxation, 2 runs (14 atoms, 96 k-points, spin-polarised, 9 steps): 2.7 to 2.8 min each on 16 vCPUs (Intel Xeon).", "r²SCAN single point with band energies (14 atoms, 120 k-points, bands at 180 k-points): 47 s on 16 vCPUs (Intel Xeon).", "Together these used 2.3 vCPU-hours."]}}